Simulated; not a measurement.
{"series": "Wet etching by HF, with 6 further water molecules: Si–H, with H or SiH₃ on the centre", "what_changes": "the number of SiH₃ groups on the centre", "about": "These values are gathered from the members' own records, and the series may have further members that aren't given here. A pair of members is compared in the methods that have both. The methods disagree on it if two put it in opposite orders, each by more than any stated margin, and it's otherwise too close to tell if one is within that margin. Signs are counted likewise. A percentage is null where the mean size is within the margin. Agreement between methods doesn't show that they're right.", "quantities": [{"quantity": "the free-energy barrier at 25 °C, in kJ/mol, as the largest rise from the separate reactants, their complex or an intermediate", "methods_and_checks": ["Each cluster is a free molecule, whose name gives the bond that breaks after a dash, or as atoms 1 and 2 of its SMILES, and one step's rate isn't a film's etch rate. The functionals' values are def2-TZVPD single points by PySCF 2.15.1, in SMD water unless another continuum is named, on B3LYP-D4's structures, which a learned potential proposed, and with B3LYP-D4's vibrations. Any CCSD(T) is Psi4 1.11's DLPNO, with MP2's correction to the basis limit and ωB97M-V's solvation. The separate reactants are the cluster alone, and the etchant with its waters, each at 1 mol/L but for water, which is pure. Every method's barrier is along the path whose top is the lowest found by ωB97M-V, though it may start from a minimum beside that path, and every method's highest free energy is on that same path, which needn't be the lowest by the other methods. These calculations missed their check against measurements. ωB97M-V's barriers are 13 kJ/mol (17%) off on average for molecules in water, and order 49 of 53 clearly different pairs rightly, but its differences are about as far off as the measured ones are large. Against films' etch rates it's 27 kJ/mol (30%) off for Si, Ge and their compounds, and 44 (54%) too low for metals' oxides. It orders only 24 of 35 clear pairs of films rightly, and wrongly makes nitride faster than silica in dilute HF, and Ge slower than Si in H₂O₂."], "members": [{"member": "SiH(SiH₃)₂–H", "note": "Associative.", "ωB97M-V": 83.9, "PBE0-D3(BJ)": 80.2, "r²SCAN-D4": 77.0, "LC-ωPBE-D3(BJ)": 87.0, "ωB97M-V in C-PCM": 92.2}, {"member": "Si(SiH₃)₃–H", "note": "Associative.", "ωB97M-V": 94.9, "PBE0-D3(BJ)": 92.1, "r²SCAN-D4": 83.7, "LC-ωPBE-D3(BJ)": 100.2, "ωB97M-V in C-PCM": 107.9}], "agreement": {"margin": 4.0, "all methods": {"on_each_member's_sign": {"agree": 2, "disagree": 0}, "on_each_pair's_order": {"agree": 1, "disagree": 0}}, "PBE0-D3(BJ) against ωB97M-V": {"on_each_member's_sign": {"agree": 2, "disagree": 0}, "on_each_pair's_order": {"agree": 1, "disagree": 0}, "mean_difference": -3.25, "mean_absolute_difference_as_percent_of_the_mean_size": 3.6, "mean_absolute_difference_in_changes_between_members_as_percent_of_their_mean_size": 8.2}, "r²SCAN-D4 against ωB97M-V": {"on_each_member's_sign": {"agree": 2, "disagree": 0}, "on_each_pair's_order": {"agree": 1, "disagree": 0}, "mean_difference": -9.05, "mean_absolute_difference_as_percent_of_the_mean_size": 10.1, "mean_absolute_difference_in_changes_between_members_as_percent_of_their_mean_size": 39.1}, "LC-ωPBE-D3(BJ) against ωB97M-V": {"on_each_member's_sign": {"agree": 2, "disagree": 0}, "on_each_pair's_order": {"agree": 1, "disagree": 0}, "mean_difference": 4.2, "mean_absolute_difference_as_percent_of_the_mean_size": 4.7, "mean_absolute_difference_in_changes_between_members_as_percent_of_their_mean_size": 20.0}, "ωB97M-V in C-PCM against ωB97M-V": {"on_each_member's_sign": {"agree": 2, "disagree": 0}, "on_each_pair's_order": {"agree": 1, "disagree": 0}, "mean_difference": 10.6, "mean_absolute_difference_as_percent_of_the_mean_size": 11.9, "mean_absolute_difference_in_changes_between_members_as_percent_of_their_mean_size": 42.7}}}, {"quantity": "the path's highest free energy above the separate reactants at 25 °C, in kJ/mol", "methods_and_checks": ["Each cluster is a free molecule, whose name gives the bond that breaks after a dash, or as atoms 1 and 2 of its SMILES, and one step's rate isn't a film's etch rate. The functionals' values are def2-TZVPD single points by PySCF 2.15.1, in SMD water unless another continuum is named, on B3LYP-D4's structures, which a learned potential proposed, and with B3LYP-D4's vibrations. Any CCSD(T) is Psi4 1.11's DLPNO, with MP2's correction to the basis limit and ωB97M-V's solvation. The separate reactants are the cluster alone, and the etchant with its waters, each at 1 mol/L but for water, which is pure. Every method's barrier is along the path whose top is the lowest found by ωB97M-V, though it may start from a minimum beside that path, and every method's highest free energy is on that same path, which needn't be the lowest by the other methods. These calculations missed their check against measurements. ωB97M-V's barriers are 13 kJ/mol (17%) off on average for molecules in water, and order 49 of 53 clearly different pairs rightly, but its differences are about as far off as the measured ones are large. Against films' etch rates it's 27 kJ/mol (30%) off for Si, Ge and their compounds, and 44 (54%) too low for metals' oxides. It orders only 24 of 35 clear pairs of films rightly, and wrongly makes nitride faster than silica in dilute HF, and Ge slower than Si in H₂O₂."], "members": [{"member": "SiH(SiH₃)₂–H", "ωB97M-V": 83.9, "PBE0-D3(BJ)": 80.2, "r²SCAN-D4": 77.0, "LC-ωPBE-D3(BJ)": 87.0, "ωB97M-V in C-PCM": 92.2}, {"member": "Si(SiH₃)₃–H", "ωB97M-V": 94.9, "PBE0-D3(BJ)": 92.1, "r²SCAN-D4": 83.7, "LC-ωPBE-D3(BJ)": 100.2, "ωB97M-V in C-PCM": 107.9}], "agreement": {"margin": 4.0, "all methods": {"on_each_member's_sign": {"agree": 2, "disagree": 0}, "on_each_pair's_order": {"agree": 1, "disagree": 0}}, "PBE0-D3(BJ) against ωB97M-V": {"on_each_member's_sign": {"agree": 2, "disagree": 0}, "on_each_pair's_order": {"agree": 1, "disagree": 0}, "mean_difference": -3.25, "mean_absolute_difference_as_percent_of_the_mean_size": 3.6, "mean_absolute_difference_in_changes_between_members_as_percent_of_their_mean_size": 8.2}, "r²SCAN-D4 against ωB97M-V": {"on_each_member's_sign": {"agree": 2, "disagree": 0}, "on_each_pair's_order": {"agree": 1, "disagree": 0}, "mean_difference": -9.05, "mean_absolute_difference_as_percent_of_the_mean_size": 10.1, "mean_absolute_difference_in_changes_between_members_as_percent_of_their_mean_size": 39.1}, "LC-ωPBE-D3(BJ) against ωB97M-V": {"on_each_member's_sign": {"agree": 2, "disagree": 0}, "on_each_pair's_order": {"agree": 1, "disagree": 0}, "mean_difference": 4.2, "mean_absolute_difference_as_percent_of_the_mean_size": 4.7, "mean_absolute_difference_in_changes_between_members_as_percent_of_their_mean_size": 20.0}, "ωB97M-V in C-PCM against ωB97M-V": {"on_each_member's_sign": {"agree": 2, "disagree": 0}, "on_each_pair's_order": {"agree": 1, "disagree": 0}, "mean_difference": 10.6, "mean_absolute_difference_as_percent_of_the_mean_size": 11.9, "mean_absolute_difference_in_changes_between_members_as_percent_of_their_mean_size": 42.7}}}, {"quantity": "the free energy of the whole reaction with the neutral reagent, between separate molecules with no explicit water at 25 °C, in kJ/mol", "methods_and_checks": ["Each cluster is a free molecule, whose name gives the bond that breaks after a dash, or as atoms 1 and 2 of its SMILES, and one step's rate isn't a film's etch rate. The functionals' values are def2-TZVPD single points by PySCF 2.15.1, in SMD water unless another continuum is named, on B3LYP-D4's structures, which a learned potential proposed, and with B3LYP-D4's vibrations. Any CCSD(T) is Psi4 1.11's DLPNO, with MP2's correction to the basis limit and ωB97M-V's solvation. The separate reactants are the cluster alone, and the etchant with its waters, each at 1 mol/L but for water, which is pure.", "Against eight measured equilibria, ωB97M-V's net reactions are 28 kJ/mol (109%) too favourable for the four in which HF replaces a borate's OH, and 6 (47%) off on average for the rest.", "Against the NBS tables (Wagman et al., J. Phys. Chem. Ref. Data 11, Suppl. 2, 1982), ωB97M-V in SMD hydrates a lone HF 14 kJ/mol (43%) too weakly, and a water 4 kJ/mol (16%) too strongly, which by itself makes the side with HF too high."], "members": [{"member": "SiH(SiH₃)₂–H", "ωB97M-V": -73.3, "PBE0-D3(BJ)": -63.7, "r²SCAN-D4": -78.0, "LC-ωPBE-D3(BJ)": -67.9, "CCSD(T)": -70.8, "ωB97M-V in C-PCM": -77.9}, {"member": "Si(SiH₃)₃–H", "ωB97M-V": -65.8, "PBE0-D3(BJ)": -56.1, "r²SCAN-D4": -70.6, "LC-ωPBE-D3(BJ)": -60.0, "CCSD(T)": -62.2, "ωB97M-V in C-PCM": -70.2}], "agreement": {"margin": 4.0, "all methods": {"on_each_member's_sign": {"agree": 2, "disagree": 0}, "on_each_pair's_order": {"agree": 1, "disagree": 0}}, "PBE0-D3(BJ) against ωB97M-V": {"on_each_member's_sign": {"agree": 2, "disagree": 0}, "on_each_pair's_order": {"agree": 1, "disagree": 0}, "mean_difference": 9.65, "mean_absolute_difference_as_percent_of_the_mean_size": 13.9, "mean_absolute_difference_in_changes_between_members_as_percent_of_their_mean_size": 1.3}, "r²SCAN-D4 against ωB97M-V": {"on_each_member's_sign": {"agree": 2, "disagree": 0}, "on_each_pair's_order": {"agree": 1, "disagree": 0}, "mean_difference": -4.75, "mean_absolute_difference_as_percent_of_the_mean_size": 6.8, "mean_absolute_difference_in_changes_between_members_as_percent_of_their_mean_size": 1.3}, "LC-ωPBE-D3(BJ) against ωB97M-V": {"on_each_member's_sign": {"agree": 2, "disagree": 0}, "on_each_pair's_order": {"agree": 1, "disagree": 0}, "mean_difference": 5.6, "mean_absolute_difference_as_percent_of_the_mean_size": 8.1, "mean_absolute_difference_in_changes_between_members_as_percent_of_their_mean_size": 5.3}, "CCSD(T) against ωB97M-V": {"on_each_member's_sign": {"agree": 2, "disagree": 0}, "on_each_pair's_order": {"agree": 1, "disagree": 0}, "mean_difference": 3.05, "mean_absolute_difference_as_percent_of_the_mean_size": 4.4, "mean_absolute_difference_in_changes_between_members_as_percent_of_their_mean_size": 14.7}, "ωB97M-V in C-PCM against ωB97M-V": {"on_each_member's_sign": {"agree": 2, "disagree": 0}, "on_each_pair's_order": {"agree": 1, "disagree": 0}, "mean_difference": -4.5, "mean_absolute_difference_as_percent_of_the_mean_size": 6.5, "mean_absolute_difference_in_changes_between_members_as_percent_of_their_mean_size": 2.7}}}]}